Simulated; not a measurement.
{"conductor": "Ru (hcp)", "grain_boundary": "asymmetric 57° boundary (6 -1 -5 -9)/(-2 5 -3 -11)", "series": ["Asymmetric high-angle grain boundaries in Ru (hcp)"], "method_of_the_energies": "Plane-wave PAW DFT in our DFT code, at 0 K, without vibrations or spin–orbit coupling. The periodic cell has 190 atoms, and two boundaries about 15 Å apart, which an inversion makes alike. r²SCAN relaxed its atoms (to 0.015 eV/Å, on a coarser mesh, and without the program's test for saddles) and its third vector. The energies are single points on a mesh of 24 k-points in the whole zone, in a single layer along the normal, with a Gaussian smearing of 0.15 eV extrapolated to none, and with the search for lower electronic states on. Those in PBEsol and RPBE are on r²SCAN's structures, scaled evenly to each method's own bulk volume. The plane waves fade out smoothly around 450 eV in r²SCAN, 450 eV in PBEsol and 450 eV in RPBE. The boundary's energy is the excess over the perfect crystal, strained as each grain is, on the same k-points in the plane, so that much of their error cancels.", "method_of_the_resistance": "Landauer transmission at zero bias between two semi-infinite perfect crystals, from plane-wave PAW DFT in our DFT code, in r²SCAN, PBEsol and LAK (the meta-GGA of Lebeda, Aschebrock and Kümmel), all on one structure. The junction's potential comes from a slab of 289 atoms, with about 15 Å or more of each crystal, k-points that span 38 Å or more, a Gaussian smearing of 0.1 eV and no search for lower electronic states. Each crystal's potential comes from a bulk run of its own. The plane waves fade out smoothly around 450 eV in r²SCAN, 360 eV in PBEsol and 570 eV in LAK. The conductance per area, G, is averaged over the electrons' energies at 300 K, with the atoms at rest, and is summed over 62 inequivalent k-points in r²SCAN, on a fixed mesh of 12×10. With G₁ and G₂ the perfect crystals' ballistic conductances, the specific resistance is 1/G − (1/G₁ + 1/G₂)/2, a formula that takes the arriving electrons' directions to be randomised. 1 fΩ m² is 10⁻¹⁵ Ω m². The junction is one boundary of the periodic cell, cut midway to the next on each side, and not relaxed again. The program's second, refined self-consistent run was left out.", "structure_found_by": "Learned potentials only proposed the structures. 2 independent searches, and one more from their best, made 2,858 trials on the learned NEP89 and PET-MAD-XS, many with annealing, that varied the grains' slide and the boundary's number of atoms. The learned PET-MAD ranked the best. r²SCAN relaxed 5 candidates, and this is the lowest that ended soundly, as the relaxation's mesh ranked them. No larger repeat was tried, and the search kept the boundary to a layer about 10 Å thick.", "tests": "These tests began from our usual meshes, which have a single layer of k-points along the normal. We tested one randomly drawn high-angle boundary in each of nine conductors, in r²SCAN. Grains about 1.7 times as thick changed the energy by at most 3%. Outside MoSi2, they changed the resistance by 4% in Cu and by under 2% in the rest. In six, 18 Å of each crystal in place of 11, and a finer sum over k-points, each changed the resistance by under 1%. MoSi2's changed by 7% with a longer slab and by 2% with a finer sum. Searches twice as long, from other seeds, changed the energy by at most 1.9% for eight boundaries in elemental metals and eight in compounds, but two of their resistances by 5 and 9%. For one boundary each in CoAl, RhAl, IrAl, NiSi and NiSi2, 22 Å of each crystal in place of 15 changed the resistance by at most 0.4%, though a crystal's potential had strayed by up to 0.5 eV. On 15 ordered grain boundaries in 11 conductors, 25 Å of each crystal in the slab changed the resistance by at most 0.5%. As a second code, SIESTA with TBtrans repeated 21 of our smaller general boundaries and faults in PBEsol, on the same structures and by the same formula. Of those, 9 had guests, and all were drawn at random. Our DFT code's whole resistance differed from SIESTA's by a median 0.9%, and by at most 19%.", "lab_check": "This method missed its lab check. As a share of what measured polycrystals show for each boundary crossed, which is itself uncertain by up to twofold, the median resistance of three to five clean general boundaries was about 110% in Al, 30% in Cu and 30% in Ni. Against less certain measurements it was about 110% in Ag, 50% in Au and 90% in Mo. In Zn the search gave too few boundaries to compare. Earlier studies by this method missed too, as real boundaries in bulk metals resisted more than the calculated ones. These energies haven't been compared with measurements.", "geometry": {"chosen": "At random, from the boundaries with unlike planes on the two sides that fit a small periodic cell, are turned by over 15° and lie over 10° from a symmetric one. It stands for a general boundary, but isn't a draw from a real film's.", "lower grain": {"plane": "(6 -1 -5 -9)", "along_x": "[-1 -4 5 -3]"}, "upper grain": {"plane": "(-2 5 -3 -11)", "along_x": "[-1 -4 5 -3]"}, "disorientation_deg": 57, "that_smallest_equivalent_rotation's_axis_from_the_boundary's_normal_deg": 27, "largest_strain_of_either_grain_in_the_plane_percent": 0.08, "r²SCAN_lattice_constants_A": [2.704, 2.704, 4.262]}, "energy_J_m2": {"r²SCAN": 2.08, "PBEsol": 2.22, "RPBE": 1.9}, "resistance": {"r²SCAN": {"specific_resistance_fOhm_m2": 0.687, "conductance_per_fOhm_m2": 0.7934, "perfect_crystal's_ballistic_conductance_per_fOhm_m2": {"lower grain": 1.72, "upper grain": 1.77}, "percent_of_channels_reflected": {"lower grain": 53.9, "upper grain": 55.2}, "percent_that_must_reflect_for_want_of_a_channel_at_the_same_wavevector_of_this_cell": {"lower grain": 2.0, "upper grain": 5.0}, "change_in_the_resistance_on_every_other_k_point_percent": -0.7}, "PBEsol": {"specific_resistance_fOhm_m2": 0.688, "conductance_per_fOhm_m2": 0.7908, "perfect_crystal's_ballistic_conductance_per_fOhm_m2": {"lower grain": 1.71, "upper grain": 1.76}, "percent_of_channels_reflected": {"lower grain": 53.8, "upper grain": 55.1}, "percent_that_must_reflect_for_want_of_a_channel_at_the_same_wavevector_of_this_cell": {"lower grain": 2.0, "upper grain": 5.0}, "change_in_the_resistance_on_every_other_k_point_percent": -0.7}, "LAK": {"specific_resistance_fOhm_m2": 0.694, "conductance_per_fOhm_m2": 0.7906, "perfect_crystal's_ballistic_conductance_per_fOhm_m2": {"lower grain": 1.73, "upper grain": 1.78}, "percent_of_channels_reflected": {"lower grain": 54.2, "upper grain": 55.5}, "percent_that_must_reflect_for_want_of_a_channel_at_the_same_wavevector_of_this_cell": {"lower grain": 2.0, "upper grain": 5.0}, "change_in_the_resistance_on_every_other_k_point_percent": -0.5}}, "its_range_across_methods_as_percent_of_their_mean": 0.9, "resistivity_that_one_such_boundary_across_a_line_every_10_nm_would_add_uOhm_cm": {"r²SCAN": 6.87, "PBEsol": 6.88, "LAK": 6.94}, "resistance_over_that_of_a_wall_that_scatters_every_electron_at_random": {"r²SCAN": 1.2, "PBEsol": 1.2, "LAK": 1.2}, "copper_by_the_same_methods": {"of": "the mean of six asymmetric high-angle grain boundaries", "specific_resistance_fOhm_m2": {"r²SCAN": 0.185, "PBEsol": 0.184, "LAK": 0.19}, "this_one's_over_that": {"r²SCAN": 3.7, "PBEsol": 3.7, "LAK": 3.7}}, "another_form_of_this_boundary": {"about": "In r²SCAN, the highest form on which one of the searches ended, as the relaxation's mesh ranked them.", "energy_J_m2": 2.1, "specific_resistance_fOhm_m2": 0.668}, "the_boundary": {"about": "In r²SCAN, against the perfect crystal with as many atoms. An atom is disturbed if its dozen or so nearest neighbours lie, as a root mean square, over 0.26 Å from their places on either side.", "repeat's_area_A2": 85.9, "excess_volume_A3_per_A2": 0.29, "disturbed_atoms_per_nm2": 32.6, "thickness_of_their_layer_A": 5.3, "change_in_pairs_within_3.24_A_per_nm2": {"Ru–Ru": -16.3}, "shortest_distances_A": {"Ru–Ru": {"here": 2.35, "in_the_bulk": 2.64}}, "roomiest_hole's_distance_to_its_atoms_A": {"here": 2.12, "in_the_bulk": 1.89}}, "structure": {"repeat_in_the_plane_A": [[8.3278, 0.0, 0.0], [-2.6341, 10.3095, 0.0]], "lower_crystal": {"fills_the_heights_below_A": -0.157, "vectors_A": [[-8.3278, 0.0, 0.0], [2.6341, -10.3095, 0.0], [1.7534, -2.0328, 0.3144]], "atoms_A": [["Ru", 3.611, 9.511, 0.655], ["Ru", 2.956, 7.042, -0.026]]}, "atoms_between_A": [["Ru", 2.955, 7.044, -0.029], ["Ru", 2.739, 3.266, 0.029], ["Ru", 4.709, 5.014, 0.289], ["Ru", 4.49, 1.235, 0.342], ["Ru", 6.458, 2.976, 0.602], ["Ru", 3.606, 9.507, 0.662], ["Ru", -0.111, 0.942, 0.924], ["Ru", 5.354, 7.488, 0.97], ["Ru", -1.0, 9.222, 1.225], ["Ru", -1.211, 5.437, 1.285], ["Ru", 0.757, 7.173, 1.54], ["Ru", 0.538, 3.405, 1.598], ["Ru", 2.502, 5.147, 1.856], ["Ru", 2.294, 1.37, 1.906], ["Ru", 4.275, 3.125, 2.189], ["Ru", 1.409, 9.661, 2.215], ["Ru", 6.031, 1.101, 2.492], ["Ru", 3.17, 7.621, 2.536], ["Ru", 5.16, 9.385, 2.834], ["Ru", 4.916, 5.6, 2.848], ["Ru", -1.439, 7.332, 3.06], ["Ru", 6.69, 3.55, 3.19], ["Ru", 0.317, 5.294, 3.441], ["Ru", 0.099, 1.535, 3.503], ["Ru", 2.056, 3.232, 3.734], ["Ru", -0.755, 9.82, 3.822], ["Ru", 3.85, 1.241, 4.054], ["Ru", 0.948, 7.779, 4.101], ["Ru", 2.947, 9.516, 4.32], ["Ru", 2.729, 5.683, 4.419], ["Ru", 4.662, 7.477, 4.692], ["Ru", 4.459, 3.712, 4.757], ["Ru", 6.407, 5.421, 5.001], ["Ru", 6.292, 1.69, 5.11], ["Ru", -0.139, 3.41, 5.442], ["Ru", 5.365, 9.98, 5.453], ["Ru", -1.3, 7.863, 5.567], ["Ru", 1.627, 1.361, 5.689], ["Ru", 0.426, 5.94, 5.974], ["Ru", 0.772, 9.665, 6.027], ["Ru", 2.501, 7.596, 6.099], ["Ru", 2.266, 3.794, 6.274], ["Ru", 4.156, 1.861, 6.529], ["Ru", 4.207, 5.615, 6.631], ["Ru", 3.244, 10.046, 6.812], ["Ru", 6.0, 3.582, 6.919], ["Ru", 4.921, 8.141, 7.377], ["Ru", 7.74, 1.63, 7.426], ["Ru", 6.553, 6.154, 7.48], ["Ru", -0.686, 8.605, 7.803], ["Ru", 1.959, 5.64, 7.912], ["Ru", 2.714, 1.003, 8.179], ["Ru", 2.248, 8.247, 8.428], ["Ru", -0.28, 4.33, 8.547], ["Ru", 3.478, 3.62, 8.555], ["Ru", 5.282, 0.614, 8.974], ["Ru", -2.03, 10.181, 9.005], ["Ru", 3.976, 6.39, 9.234], ["Ru", 0.117, 6.832, 9.284], ["Ru", 5.875, 3.102, 9.462], ["Ru", 1.16, 2.364, 9.552], ["Ru", 0.525, 9.529, 9.921], ["Ru", 4.212, 8.92, 9.936], ["Ru", 6.321, 5.644, 10.119], ["Ru", 1.69, 4.976, 10.284], ["Ru", 3.553, 1.817, 10.496], ["Ru", 7.275, 1.211, 10.498], ["Ru", -1.672, 8.221, 10.802], ["Ru", 2.093, 7.589, 10.911], ["Ru", 4.093, 4.39, 11.065], ["Ru", -0.565, 3.757, 11.153], ["Ru", 1.355, 0.554, 11.423], ["Ru", 2.49, 10.222, 11.488], ["Ru", 4.484, 6.993, 11.74], ["Ru", -0.127, 6.34, 11.798], ["Ru", 1.827, 3.117, 12.045], ["Ru", 5.561, 2.492, 12.128], ["Ru", 4.896, 9.589, 12.376], ["Ru", 0.278, 8.946, 12.428], ["Ru", 2.279, 5.713, 12.702], ["Ru", 6.004, 5.084, 12.727], ["Ru", -0.364, 1.874, 12.988], ["Ru", 3.357, 1.218, 13.072], ["Ru", 2.709, 8.314, 13.335], ["Ru", -1.905, 7.685, 13.352], ["Ru", 0.076, 4.462, 13.627], ["Ru", 3.811, 3.809, 13.667], ["Ru", 5.766, 0.603, 13.937], ["Ru", -1.466, 10.27, 13.994], ["Ru", 0.521, 7.05, 14.268], ["Ru", 4.248, 6.403, 14.318], ["Ru", 6.21, 3.2, 14.563], ["Ru", 1.604, 2.552, 14.617], ["Ru", 0.949, 9.636, 14.896], ["Ru", 4.678, 8.999, 14.938], ["Ru", 6.651, 5.793, 15.188], ["Ru", 2.043, 5.134, 15.266]], "upper_crystal": {"fills_the_heights_above_A": 15.384, "vectors_A": [[-8.3278, 0.0, 0.0], [2.6341, -10.3095, 0.0], [-2.6291, -3.8586, 0.3143]], "atoms_A": [["Ru", 6.648, 5.785, 15.201], ["Ru", 5.998, 5.082, 12.739]]}}, "run_times": ["r²SCAN relaxation of the bulk, in our DFT code (2 atoms): 11 s on 16 vCPUs (AMD EPYC).", "r²SCAN relaxation of the two strained crystals, in our DFT code (2 atoms): 24 s on one H100.", "search for the boundary's low forms, on the learned potentials NEP89, PET-MAD-XS and PET-MAD, 3 runs: 1,843 to 1,887 s each on 32 vCPUs (AMD EPYC, Intel Xeon).", "r²SCAN relaxation of a form of the boundary, in our DFT code, 5 runs (186 to 202 atoms): 384 to 679 s each on 16 vCPUs (Intel Xeon, Intel Xeon 6975P-C, Intel Xeon Platinum 8488C).", "r²SCAN single points of the grains' perfect crystals, in our DFT code (2 atoms): 9 s on 16 vCPUs (Intel Xeon 6975P-C).", "r²SCAN single point of the bicrystal, in our DFT code, 2 runs (186 to 190 atoms): 86 to 99 s each on one H100.", "r²SCAN single points of the grains' perfect crystals, in our DFT code (2 atoms): 16 s on one H100.", "PBEsol relaxation of the bulk, in our DFT code (2 atoms): 8 s on 16 vCPUs (AMD EPYC).", "PBEsol single point of the bicrystal, in our DFT code (190 atoms): 67 s on one H100.", "PBEsol single points of the grains' perfect crystals, in our DFT code (2 atoms): 12 s on one H100.", "RPBE relaxation of the bulk, in our DFT code (2 atoms): 9 s on 16 vCPUs (AMD EPYC).", "RPBE single point of the bicrystal, in our DFT code (190 atoms): 32 s on one H100.", "RPBE single points of the grains' perfect crystals, in our DFT code (2 atoms): 14 s on one H100.", "r²SCAN transmission in our DFT code, 2 runs (287 to 289 atoms): 220 to 239 s each on one H100.", "PBEsol transmission in our DFT code (289 atoms): 197 s on one H100.", "LAK transmission in our DFT code (289 atoms): 312 s on one H100."]}